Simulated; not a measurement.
{"formula": "CsAgUTe3", "space_group": "Cmcm", "property": "magnetic ground state among collinear orders", "method": {"name": "r²SCAN+rVV10", "program": "dft", "known_error": "On compounds of Ce, Yb and the actinides in our tests, it told rightly whether a magnet has a net moment or is an antiferromagnet in 29 of 41, and gave moments to 30 of 43 that have no magnetic order."}, "notes": ["The moments are spins alone, and a site's is that within a sphere whose radius is about 0.4 of its atom's shortest bond.", "A label such as Te1 counts that element's sites, in the structure's order.", "The values with spin–orbit coupling rest on a further run, with no atom moved and the spins started along c. All the others leave it out.", "A partly filled 5f shell has several states in r²SCAN, and a calculation can end in one that is up to 0.1 eV per atom above the lowest, with another gap and another ranking of the magnetic orders.", "The moments on uranium are the spins alone, without the orbital moment, which opposes the spin and is usually as large or larger. The real moments on uranium, and their order, may be quite different, or they may vanish.", "The fillings of the 5f orbitals in these states weren't compared, so some of the difference between them may not be a coupling of the spins.", "With moments on an open 5f shell, the gap in r²SCAN+rVV10 was typically one to two thirds of HSE06's in our tests, both without spin–orbit coupling, which may narrow them.", "With spin–orbit coupling a gap in r²SCAN+rVV10 is usually too narrow, so it needn't be nearer the real one than the gap without."], "caution": "Some of these results are doubtful; see the notes after them.", "values": {"magnetic_order": "antiferromagnetic", "kind_of_order_is_decided_in_this_method": true, "net_moment_μB_per_formula_unit": 0.0, "site_moments_μB": {"U": [2.19, -2.19], "Te1": [0.06, -0.06]}, "with_spin_orbit": {"sizes_of_spin_moments_μB": {"U": 2.05}}, "without_it_on_the_same_k_points": {"sizes_of_spin_moments_μB": {"U": 2.19}}, "list_of_orders": [{"order": "the ground state's order (spins opposed in all of the U–U pairs at 4.45 Å, none at 5.76 Å and half at 8.63 Å)", "energy_meV_per_magnetic_atom": -23}, {"order": "spins opposed in all of the U–U pairs at 4.45 Å, half at 5.76 Å and half at 8.63 Å", "energy_meV_per_magnetic_atom": -19.8}, {"order": "spins opposed in none of the U–U pairs at 4.45 Å, half at 5.76 Å and none at 8.63 Å", "energy_meV_per_magnetic_atom": -0.9}, {"order": "spins opposed in none of the U–U pairs at 4.45 Å, half at 5.76 Å and all at 8.63 Å", "energy_meV_per_magnetic_atom": -0.9}, {"order": "parallel spins", "energy_meV_per_magnetic_atom": 0}]}, "structure": {"cell": {"a": 4.455, "b": 16.588, "c": 11.584}, "sites": [["Cs", "4c", 0, 0.2522, 0.25], ["Ag", "4c", 0, 0.5405, 0.25], ["U", "4a", 0, 0, 0], ["Te", "4c", 0, 0.938, 0.25], ["Te", "8f", 0, 0.3738, 0.5452]], "relaxed_in": "r²SCAN+rVV10", "starting_structure": "a calculated one from the Open Quantum Materials Database"}, "ground_state": {"method": "r²SCAN+rVV10", "program": "dft", "energy_above_hull_meV_per_atom": 0}, "notes_on_the_results": {"notes": ["By their coarse meshes of k-points, the list's energies can be several meV off.", "Spins are opposed in all of the U–U pairs at 4.46 Å and in none at 5.79 Å. The spins form alternating (110) layers, 4.3 Å apart. The pairs that Te bridges at over 140° are U–Te–U at 5.79 Å (141°), all parallel.", "This is the lowest state found from ten collinear starts. The list's distances and energies, per U, are from rougher runs with fewer k-points, on the structure relaxed from parallel spins. With the two compared states relaxed and with the full k-points, this state lies 27 meV per U below parallel spins. The list leaves out further states, from −0.4 up. In the list, the state at 0 is a metal.", "The ground state's band edges weren't searched for again with spin–orbit coupling, so its gap with that may be too wide."]}}